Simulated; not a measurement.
{"material": "amorphous Sn₄₁In₃₉Zn₂₀ oxide", "family": "amorphous oxide semiconductors", "design": {"base": "Sn", "second": "Zn", "second_percent": 20, "third": "In", "third_percent": 39, "fourth": null, "fourth_percent": 0}, "nominal_atomic_percent": {"In": 14.97, "O": 61.61, "Sn": 15.74, "Zn": 7.68}, "method": "One cell of this glass, which learned potentials quenched from the melt and DFT then relaxed. One cell's values scatter about the glass's. Springs kept the hot anions from pairing. So fast a quench leaves more disorder than a real glass has, and the composition may really crystallise or unmix. VASP then calculated the cells in r²SCAN+rVV10 at one k-point, without spin. A cell counts as relaxed if no force is over 0.15 eV/Å. A learned potential proposes how the ions follow a strain or a field, and directions in which it slides are pinned. That can leave one cell's modulus a fifth too high. The moduli are Voigt's averages, an upper bound. Neighbours are counted within 1.32 times the cation's usual distance to its three nearest anions, and their means are over the cations. The mean bond length averages each kind of bond's median. The formation energy is from the elements' crystals and molecules, whose runs had their own cutoff and k-meshes, with no correction. The electrons' responses are plain r²SCAN's. The spectrum is of independent electrons on a finer mesh, with the empty bands raised by HSE06's shift. Tauc's line is fitted where α is 30,000 to 200,000 per cm, and no gap is given where it ends well below the cells' lowest transitions. The index is at 633 nm, from ε∞ in a finite field, with that spectrum's dispersion.", "check_against_measurements": {"summary": "Against measurements on dense films and bulk glasses of oxides and oxynitrides, this method's mean error, and its root-mean-square error in a change, were: density 1% low and 5% (45 cases); Young's modulus 18% low and 21% (29 cases); index 1% high and 3% (34 cases); dielectric constant κ 3% low and 37% (76 cases); Tauc gap 13% low and 23% (31 cases, and 1 with no value). Over amorphous materials of all sorts, they were 1% high and 2% for 50 bond lengths, and 1% high and 13% for 53 coordination numbers. No formation energy or thermal conductivity was compared.", "properties": {"density": {"bar": "met", "least_change_taken_as_resolved": "12%"}, "Young's modulus": {"bar": "missed, with an error in a change of 21% (23% among films), against a bar of 11% and 64% for predicting no change", "least_change_taken_as_resolved": "26%"}, "refractive index": {"bar": "missed, with an error in a change of 4.1% among films, against a bar of 3.5% and 19% for predicting no change", "least_change_taken_as_resolved": "7%"}, "dielectric constant κ": {"bar": "missed, with an error in a change of 37% (45% among films), against a bar of 15% and 90% for predicting no change", "least_change_taken_as_resolved": "57%"}, "mean bond length": {"bar": "missed, with an error in a change of 2.7% among films, against a bar of 2% and 22% for predicting no change", "least_change_taken_as_resolved": "4%"}, "mean coordination number": {"bar": "missed, with an error in a change of 13% (15% among films), against a bar of 10% and 69% for predicting no change", "least_change_taken_as_resolved": "17%"}}}, "atoms_in_the_cell": {"In": 16, "O": 64, "Sn": 16, "Zn": 8}, "density_g_per_cm3": 6.648, "youngs_modulus_gpa": 107.948, "mean_coordination": 5.475, "mean_bond_length_angstrom": 2.093, "formation_energy_ev_per_atom": -1.738, "bulk_modulus_gpa": 111.718, "shear_modulus_gpa": 40.311, "failures": [], "structure_from_the_learned_potential": {"cubic_cell_side_angstrom": 11.007, "positions_angstrom": {"In": [[8.471, 4.385, 10.498], [2.674, 7.276, 8.513], [1.386, 0.152, 3.961], [7.761, 4.593, 7.41], [3.652, 10.747, 6.723], [3.81, 8.499, 3.545], [8.607, 0.42, 10.718], [10.984, 5.135, 7.932], [7.035, 2.262, 5.202], [6.72, 6.355, 2.001], [9.776, 8.748, 3.385], [4.028, 7.464, 0.464], [4.655, 0.922, 3.742], [0.832, 9.798, 8.842], [5.378, 6.9, 6.333], [0.851, 8.065, 5.815]], "O": [[10.428, 0.777, 9.746], [8.402, 9.93, 6.74], [10.175, 4.023, 0.601], [4.984, 7.457, 8.414], [8.844, 1.447, 4.768], [7.464, 5.621, 9.195], [2.837, 2.808, 10.802], [7.998, 9.786, 3.859], [6.408, 1.714, 2.67], [3.618, 5.937, 9.997], [5.367, 8.368, 4.826], [5.415, 3.649, 9.995], [7.747, 9.82, 0.678], [8.948, 1.18, 1.647], [0.603, 3.928, 6.192], [7.258, 4.444, 1.206], [2.048, 10.85, 0.126], [10.658, 1.553, 6.718], [9.341, 6.123, 7.198], [5.454, 9.713, 7.19], [9.363, 3.829, 8.606], [5.183, 10.247, 2.384], [1.998, 7.564, 4.131], [0.86, 2.133, 1.239], [5.959, 0.414, 5.254], [6.874, 2.599, 7.396], [0.846, 3.006, 8.915], [0.323, 1.934, 3.758], [1.123, 5.612, 9.575], [2.375, 9.076, 7.296], [5.163, 1.21, 0.03], [6.647, 5.523, 3.903], [2.47, 1.262, 5.734], [5.093, 3.056, 4.868], [4.492, 6.655, 2.45], [5.618, 5.039, 7.384], [1.541, 6.38, 6.974], [3.128, 1.241, 2.372], [2.655, 4.255, 3.687], [10.395, 9.303, 10.668], [3.971, 5.84, 5.289], [7.862, 8.4, 9.204], [2.991, 8.92, 1.584], [4.631, 9.376, 10.466], [3.262, 10.31, 4.487], [8.441, 4.017, 5.547], [1.801, 5.028, 1.391], [4.571, 3.799, 1.937], [6.995, 0.046, 9.206], [10.731, 8.549, 7.656], [9.993, 7.185, 4.71], [0.463, 7.282, 1.605], [2.946, 3.82, 7.474], [9.937, 4.13, 3.458], [0.252, 9.987, 2.447], [1.841, 0.601, 8.525], [6.018, 6.91, 0.068], [8.517, 7.462, 1.967], [9.559, 6.426, 10.507], [7.566, 2.321, 10.461], [7.307, 7.63, 6.265], [1.874, 8.351, 10.108], [4.42, 1.472, 7.848], [0.049, 9.894, 5.054]], "Sn": [[10.156, 2.624, 2.13], [3.998, 10.776, 0.847], [1.636, 2.234, 7.205], [5.54, 5.629, 9.429], [4.707, 4.79, 3.757], [0.237, 5.734, 0.351], [10.189, 2.925, 5.131], [6.022, 9.279, 9.045], [6.806, 9.59, 5.504], [8.85, 8.028, 7.433], [1.048, 9.092, 0.865], [1.295, 1.568, 10.34], [8.742, 8.17, 0.078], [2.585, 3.182, 1.822], [5.97, 1.797, 9.08], [6.086, 2.819, 0.976]], "Zn": [[9.673, 11.005, 5.801], [4.721, 3.257, 6.848], [2.64, 4.215, 9.499], [8.813, 5.653, 4.435], [1.771, 6.091, 3.014], [7.272, 10.872, 2.394], [2.346, 4.944, 5.817], [9.945, 2.08, 8.442]]}}, "structure_relaxed_by_dft": {"cubic_cell_side_angstrom": 10.969, "positions_angstrom": {"In": [[8.432, 4.345, 10.462], [2.651, 7.303, 8.535], [1.4, 0.169, 3.941], [7.746, 4.582, 7.371], [3.619, 10.735, 6.735], [3.777, 8.488, 3.532], [8.637, 0.299, 10.679], [10.956, 5.136, 7.932], [7.033, 2.274, 5.119], [6.728, 6.279, 2.065], [9.766, 8.72, 3.361], [4.12, 7.443, 0.53], [4.615, 0.924, 3.762], [0.778, 9.866, 8.732], [5.35, 6.868, 6.301], [0.859, 8.054, 5.808]], "O": [[10.45, 0.69, 9.628], [8.371, 9.898, 6.701], [10.138, 3.997, 0.599], [4.953, 7.426, 8.381], [8.849, 1.462, 4.685], [7.445, 5.601, 9.161], [2.86, 2.808, 10.773], [7.982, 9.744, 3.834], [6.385, 1.689, 2.669], [3.629, 5.962, 10.041], [5.359, 8.318, 4.777], [5.427, 3.638, 9.961], [7.535, 9.755, 0.642], [8.942, 1.114, 1.619], [0.61, 3.949, 6.166], [7.236, 4.392, 1.23], [2.036, 10.82, 0.099], [10.643, 1.56, 6.673], [9.32, 6.1, 7.164], [5.416, 9.672, 7.148], [9.337, 3.818, 8.578], [5.115, 10.18, 2.39], [2.003, 7.52, 4.141], [0.846, 2.106, 1.2], [5.978, 0.421, 5.223], [6.922, 2.573, 7.344], [0.834, 3.011, 8.89], [0.368, 1.961, 3.719], [1.138, 5.62, 9.574], [2.356, 9.071, 7.273], [5.145, 1.178, 0.01], [6.616, 5.431, 3.952], [2.51, 1.324, 5.686], [5.063, 3.019, 4.849], [4.513, 6.61, 2.468], [5.599, 5.006, 7.36], [1.55, 6.387, 6.99], [3.093, 1.215, 2.37], [2.619, 4.215, 3.686], [10.157, 9.312, 10.775], [3.954, 5.806, 5.272], [7.803, 8.348, 9.148], [2.943, 8.858, 1.55], [4.565, 9.322, 10.397], [3.251, 10.274, 4.518], [8.439, 4.005, 5.514], [1.781, 5.004, 1.389], [4.544, 3.755, 1.931], [7.015, 0.03, 9.141], [10.681, 8.531, 7.63], [9.986, 7.184, 4.717], [0.445, 7.269, 1.624], [2.948, 3.842, 7.484], [9.922, 4.134, 3.414], [0.279, 9.972, 2.449], [1.922, 0.638, 8.448], [6.122, 6.917, 0.102], [8.479, 7.427, 2.026], [9.491, 6.396, 10.494], [7.579, 2.268, 10.434], [7.283, 7.581, 6.225], [1.665, 8.395, 9.998], [4.454, 1.471, 7.825], [0.08, 9.883, 5.05]], "Sn": [[10.111, 2.592, 2.11], [3.963, 10.728, 0.838], [1.643, 2.273, 7.159], [5.528, 5.617, 9.394], [4.669, 4.748, 3.746], [0.211, 5.726, 0.369], [10.183, 2.939, 5.09], [5.993, 9.262, 9.002], [6.778, 9.552, 5.468], [8.812, 8.0, 7.399], [0.983, 9.077, 0.829], [1.33, 1.579, 10.273], [8.553, 8.084, 0.106], [2.55, 3.161, 1.83], [6.017, 1.789, 9.03], [6.061, 2.775, 0.97]], "Zn": [[9.626, 0.007, 5.739], [4.709, 3.237, 6.826], [2.653, 4.232, 9.49], [8.816, 5.659, 4.454], [1.735, 6.065, 3.01], [7.218, 10.803, 2.366], [2.324, 4.97, 5.809], [9.887, 2.061, 8.398]]}}, "run_times": ["melt and quench on the learned potential PET-MAD-S 1.6 (with VASP's single points, to correct its pressure), 6 runs (99 to 104 atoms): 3,469 to 6,230 s each on 16 vCPUs (AMD EPYC).", "r²SCAN+rVV10 relaxation in VASP, 6 runs (99 to 104 atoms): 988 to 4,637 s each on 16 vCPUs (AMD EPYC, Intel Xeon).", "r²SCAN response to a field in VASP, 4 runs (99 to 104 atoms): 1,626 to 3,240 s each on 16 vCPUs (AMD EPYC, Intel Xeon).", "r²SCAN+rVV10 force constants in VASP, 4 runs (99 to 104 atoms): 1,324 to 3,518 s each on 16 vCPUs (AMD EPYC).", "r²SCAN+rVV10 elastic constants in VASP, 6 runs (99 to 104 atoms): 1,933 to 3,822 s each on 16 vCPUs (AMD EPYC, Intel Xeon).", "HSE06 levels in VASP, 4 runs (99 to 104 atoms): 220 to 286 s each on 16 vCPUs (AMD EPYC, Intel Xeon).", "r²SCAN optical spectrum in VASP, 4 runs (99 to 104 atoms): 1,017 to 2,015 s each on 16 vCPUs (AMD EPYC, Intel Xeon)."]}